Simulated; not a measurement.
{"formula": "Hf2AlN", "space_group": "P6_3/mmc", "property": "electron–phonon coupling and superconductivity", "method": {"name": "Harmonic phonons and their coupling to the electrons by linear response in r²SCAN, without spin–orbit coupling, and then the isotropic Eliashberg equations, with an assumed μ* of 0.13, the conventional value (arXiv:cond-mat/9604124), which we take at the phonons' root mean square energy", "program": "dft", "known_error": "In our tests on 39 superconductors it gave 0.3 to 5.5 times the measured transition temperature, and typically 1.3 times, on 20 its λ was typically 1.5 times the value inferred from experiment, and a few metals that hardly superconduct, or don't, got transitions of up to 12 K."}, "notes": ["The mesh of phonons stands for a supercell 13 Å wide. The electrons' smearing of 0.4 eV, with which the phonons were calculated, can hide a weak charge-density wave. For the sums over the Fermi surface, the phonons and their coupling were interpolated onto a much denser mesh.", "With an eighth of the points on the mesh for the Fermi surface, λ comes out within 1%. The full mesh's density of states is within 3% of the converged one. The phonons' own mesh wasn't refined. At q = (0, 0, 0.5) and q = (0.5, 0, 0.5) in the reciprocal axes of the cell that is given, where a distortion would double the primitive cell, the phonons are merely interpolated, so an instability there could be missed.", "A transition temperature of zero means that none was found down to 0.1 K."], "values": {"electron_phonon_coupling_lambda": 0.33, "lambda_by_the_element_that_moves": {"Hf": 0.19, "Al": 0.09, "N": 0.05}, "three_lowest_branches_share_of_lambda_percent": 16, "most_strongly_coupled_share_of_the_zone_that_gives_half_of_lambda_percent": 42, "superconducting_temperature_K": 0.0, "superconducting_temperature_at_other_mu_star_K": {"0.10": 0.27, "0.16": 0}, "superconducting_temperature_anisotropic_K": 0.0, "sommerfeld_coefficient_with_phonon_enhancement_mJ_per_K2_per_mol_of_formula_units": 4.1, "states_of_both_spins_at_fermi_level_per_eV_per_atom": 0.33, "plasma_energy_eV": 4.4, "root_mean_square_fermi_speed_1e6_m_per_s": 0.6, "coupling_weighted_logarithmic_mean_phonon_energy_meV": 23, "coupling_weighted_root_mean_square_phonon_energy_meV": 32, "lambda_times_mean_square_phonon_energy_meV2": 340, "phonon_energy_below_which_half_of_lambda_lies_meV": 22, "highest_phonon_energy_meV": 69}, "structure": {"cell": {"a": 3.184, "c": 14.238}, "sites": [["Hf", "4f", "1/3", "2/3", 0.5897], ["Al", "2c", "1/3", "2/3", 0.25], ["N", "2a", 0, 0, 0]], "relaxed_in": "r²SCAN", "starting_structure": "a calculated one from the Alexandria database"}, "ground_state": {"method": "r²SCAN", "program": "dft", "energy_above_hull_meV_per_atom": 34, "magnetic_order": "none"}, "run_times": {"this_property": ["r²SCAN single point, 2 runs (8 atoms): 5 s (98 k-points) and 16 s (1,024 k-points) on 4 vCPUs (Intel Xeon 6975P-C).", "r²SCAN relaxation, 2 runs (8 atoms, 4 steps): 9 s (432 k-points) and 17 s (1,024 k-points) on 4 vCPUs.", "r²SCAN DFPT electron–phonon coupling with its ground state, Boltzmann resistivity and Eliashberg equations (8 atoms, 432 k-points, 16-point q-mesh, 8,192-point fine k- and q-mesh): 15 min on 60 vCPUs (Intel Xeon).", "Together these used 15 vCPU-hours."]}}